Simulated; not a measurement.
{"formula": "MgTi4Co5", "space_group": "P4/mmm", "property": "relaxed structure and formation energy", "method": {"name": "r²SCAN", "program": "dft", "known_error": "On magnetic metals in our tests, it missed measured formation enthalpies by 0.08 eV per atom and volumes by 2% on average. Its competing phases and elements may have used any of our builds. Put on one zero, their energies agreed within 0.13 meV per atom in nine of ten, but about one magnetic run in fifty ended in another state."}, "notes": ["A learned potential took the relaxation's first steps, and DFT finished it. No distortion of lower symmetry was looked for, except any that an order of spins or orbitals brings, so the crystal may be unstable against one.", "The hull is built from a list of measured and predicted phases of these elements, in the same method. Most of those were relaxed by a learned potential and then loosely by DFT, which in a few left the potential's cell as it was.", "In our tests the cohesive energies of 22 transition metals missed by 0.4 eV per atom on average, and a compound carries its elements' errors in proportion.", "The states at the Fermi level are averaged over about 0.1 eV.", "A label such as Ti1 counts that element's sites, in the structure's order.", "The formation energy is relative to hcp Mg, ω-Ti (lower in r²SCAN than its usual form) and ferromagnetic fcc Co (lower in r²SCAN than its usual form).", "Our list of phases has no other structure of this formula, so none was compared.", "r²SCAN puts the magnetic metals Cr, Fe and Co too low in energy beside many of their compounds, so one that has been made can seem unstable, most of all where that element is among its competing phases. In our tests, the formation energies of CoSb, Co₂P, Zr₂Co, HfCo₂, FeGe, FeSi and Cr₃Si lay about 0.1 to 0.2 eV per atom above measured ones, but those of Pt's alloys with Cr or Fe (CrPt₃, FePt, FePt₃ and Fe₃Pt) lay about as far below.", "r²SCAN can give a metal moments that are too large, or that the real one lacks, and can choose the wrong order."], "caution": "Some of these results are doubtful; see the notes after them.", "values": {"formation_energy_eV_per_atom": -0.32, "energy_above_hull_meV_per_atom": 11, "cohesive_energy_eV_per_atom": 4.73, "band_gap_eV": 0.0, "states_at_fermi_level_per_eV_per_atom": 0.45, "unenhanced_sommerfeld_coefficient_mJ_per_K2_per_mol_of_atoms": 1.07, "density_g_per_cm3": 6.3, "volume_Å3_per_atom": 13.45, "magnetic_order": "ferromagnetic", "kind_of_order_is_decided_in_this_method": false, "net_moment_μB_per_formula_unit": 3.25, "dimensions_of_bonding": 3, "is_polar": false, "nearest_neighbours_Å": {"Ti–Co": 2.47, "Mg–Co": 2.73}, "neighbours": {"Mg": "8 Co at 2.73 Å, 4 Mg at 2.98 Å and 2 Ti at 3.01 Å", "Ti1": "8 Co (4 at 2.47 and 4 at 2.64 Å), 5 Ti (4 at 2.98 and 1 at 3.03 Å) and 1 Mg at 3.01 Å", "Ti2": "8 Co (4 at 2.56 and 4 at 2.59 Å) and 6 Ti (4 at 2.98, 1 at 3.01 and 1 at 3.03 Å)", "Co1": "8 Ti at 2.59 Å and 6 Co (2 at 2.95 and 4 at 2.98 Å)", "Co2": "4 Ti at 2.47 Å, 4 Mg at 2.73 Å and 5 Co (1 at 2.86 and 4 at 2.98 Å)", "Co3": "8 Ti (4 at 2.56 and 4 at 2.64 Å) and 6 Co (1 at 2.86, 1 at 2.95 and 4 at 2.98 Å)"}, "lowest_mixture_of_other_formulas": [{"formula": "MgTi5Co6", "space_group": "Immm", "share_of_atoms": 0.96, "formation_energy_eV_per_atom": -0.345, "structure_is_from": "Alexandria"}, {"formula": "Co", "share_of_atoms": 0.02}, {"formula": "Mg", "share_of_atoms": 0.02}], "energy_above_that_mixture_meV_per_atom": 11}, "structure": {"cell": {"a": 2.985, "c": 15.092}, "sites": [["Mg", "1a", 0, 0, 0], ["Ti", "2g", 0, 0, 0.1997], ["Ti", "2g", 0, 0, 0.4002], ["Co", "1d", 0.5, 0.5, 0.5], ["Co", "2h", 0.5, 0.5, 0.1152], ["Co", "2h", 0.5, 0.5, 0.3046]], "relaxed_in": "r²SCAN", "before_relaxation": {"source": "a calculated one from the Alexandria database", "space_group": "P4/mmm", "cell": {"a": 2.98, "c": 15.025}, "sites": [["Mg", "1a", 0, 0, 0], ["Ti", "2g", 0, 0, 0.1994], ["Ti", "2g", 0, 0, 0.4005], ["Co", "1d", 0.5, 0.5, 0.5], ["Co", "2h", 0.5, 0.5, 0.1148], ["Co", "2h", 0.5, 0.5, 0.3029]]}}, "notes_on_the_results": {"notes": ["The relaxed crystal is itself among the listed phases, one from Alexandria.", "The magnetic order is undecided, since the lowest states are too close to rank with confidence."]}, "run_times": {"relaxation_and_ground_state": ["The learned potential PET-OMat, first guess at the structure, which DFT may not use (10 atoms): 9 s on 4 vCPUs (Intel Xeon).", "r²SCAN single point, 2 runs (10 atoms, spin-polarised): 18 s (64 k-points) and 50 s (288 k-points, light settings) on 4 vCPUs (AMD EPYC).", "r²SCAN single point, 3 runs (20 atoms, 144 k-points, spin-polarised, light settings): 2.2 to 2.5 min each on 16 vCPUs (AMD EPYC), summing to 7.2 min.", "r²SCAN relaxation, 5 runs (spin-polarised): from 16 s (10 atoms, 324 k-points, 6 steps) to 50 s (20 atoms, 162 k-points, 6 steps) on 16 vCPUs (AMD EPYC), summing to 2.5 min.", "r²SCAN single point, 8 runs (10 atoms): from 13 s (288 k-points, light settings) to 43 s (676 k-points, spin-polarised) on 4 vCPUs (AMD EPYC), summing to 3.1 min.", "r²SCAN single point, 19 runs (spin-polarised): from 9 s (20 atoms, 144 k-points, light settings) to 38 s (20 atoms, 338 k-points) on 16 vCPUs (AMD EPYC), summing to 6.6 min.", "r²SCAN single point with band energies (10 atoms, 676 k-points, bands at 169 k-points, spin-polarised): 21 s on 16 vCPUs (AMD EPYC).", "Together these used 4.7 vCPU-hours."]}}